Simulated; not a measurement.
{"formula": "YGeSe", "space_group": "P4/nmm", "property": "orbital make-up of the electronic states", "method": {"name": "r²SCAN, with Löwdin's projections of the states", "program": "our DFT code", "known_error": "In our tests on 61 crystals, our DFT code and VASP agreed within 0.05 eV on a centre and 1 point on a share nine times in ten, but another choice of orbitals often changes a share by 10 to 60% of itself, and typically moves a centre by 0.1 eV, or by 0.3 for an early metal's d and 0.7 for a metal's p."}, "notes": ["Our DFT code projects the states on free atoms' orbitals, made orthogonal by Löwdin's method, and our own script averages over energy, so counts and shares are approximate.", "A shell's centre is the mean energy of the middle 80% of its filled states, over all its element's atoms, and its marks are the means around their 10% and 90% points. Its count includes its share of the bonds, so a formally empty shell has one too.", "Energies are from the Fermi level, and states are counted down to −17 eV. A shell may have gaps between its marks, so its centre is a mean and needn't be a level. Weight in a distant band can pull a mark far out, and the centre too.", "Densities of states are of both spins, and are converged to about 5%, except beside narrow peaks and in dips. Those at the Fermi level are averaged over about 0.1 eV, so beside a steep edge they take in its tail.", "The rest of the states lies in shells that aren't named, such as most elements' outer s, or in no orbital, as between the atoms. Most metals' empty p shells aren't projected on, so their neighbours' counts and shares take in part of that weight.", "The d shell of Y is wide enough to take in part of the neighbours' states, so its weight in the filled states and at the Fermi level can be too high.", "These states are calculated without spin–orbit coupling, which would split Se 4p."], "structure": {"origin_choice": 2, "cell": {"a": 3.855, "c": 9.114}, "sites": [["Y", "2c", 0.25, 0.25, 0.2829], ["Ge", "2a", 0.75, 0.25, 0], ["Se", "2c", 0.25, 0.25, 0.6222]], "relaxed_in": "r²SCAN", "starting_structure": "a calculated one from the Alexandria database"}, "values": {"filled_shells": {"Y 4d": {"electrons_per_atom": 1.9, "centre_eV": null, "lower_mark_eV": null, "upper_mark_eV": -0.6}, "Ge 4s": {"electrons_per_atom": 1.5, "centre_eV": -7.92, "lower_mark_eV": -10.7, "upper_mark_eV": -3.5}, "Ge 4p": {"electrons_per_atom": 2.7, "centre_eV": null, "lower_mark_eV": null, "upper_mark_eV": -0.5}, "Se 4p": {"electrons_per_atom": 4.6, "centre_eV": -2.95, "lower_mark_eV": -4.5, "upper_mark_eV": -1.3}}, "states_at_the_fermi_level_per_eV_per_atom": 0.3, "mean_states_per_eV_per_atom_in_ranges_from_the_fermi_level": {"−1.5 to 0 eV": 0.49, "−0.3 to 0 eV": 0.3, "0 to 0.3 eV": 0.4, "0 to 1.5 eV": 0.21}, "shares_at_the_fermi_level_percent": {"Ge 4p": 49, "Y 4d": 38, "Se 4p": 7, "Ge 4s": 4, "the rest": 3}, "states_at_the_fermi_level_per_eV_per_atom_of_its_element": {"Y 4d": 0.33, "Ge 4s": 0.033, "Ge 4p": 0.43, "Se 4p": 0.066}}, "ground_state": {"method": "r²SCAN", "program": "our DFT code", "energy_above_hull_meV_per_atom": 109, "magnetic_order": "none"}, "notes_on_the_results": {"notes": ["Part of Y 4d lies far down, among the s bands, which pull its lower mark down to −10.4 eV, and can pull its centre too, which comes out at −3.13 eV, so neither is given as a value.", "Part of Ge 4p lies far down, among the s bands, which pull its lower mark down to −7.7 eV, and can pull its centre too, which comes out at −2.49 eV, so neither is given as a value.", "Within 1.5 eV of the Fermi level the density of states, per eV and atom and averaged over about 0.1 eV, is highest (0.84) at −0.80 eV. It stays above half of that from −1.28 to −0.38 eV. Within 1.5 eV of the Fermi level it is lowest (0.12) at +0.80 eV."]}, "run_times": {"this_property": ["Our DFT code, r²SCAN single point with density of states (6 atoms, 324 k-points, 2,312-point k-mesh for the density of states): 33 s on 4 vCPUs (AMD EPYC)."]}}